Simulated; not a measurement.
{"formula": "AsS2", "space_group": "C2", "property": "Seebeck coefficient against doping and temperature", "of": {"carriers": "electrons"}, "method": {"name": "Boltzmann equation at a constant relaxation time, on r²SCAN's bands with spin–orbit coupling and without rVV10", "program": "The DFT code and BoltzTraP2 26.3.1", "known_error": "In our only tests with gaps over 1 eV in r²SCAN, on three oxides and TiCoSb, whose gaps reach 2.2 eV, it fell short of all 14 measured coefficients, typically by a third. Our checks add no k-points between the lines that a note describes, so a value can occasionally be off by several times what they show, above all where many bands cross near an edge, as in a supercell."}, "notes": ["Each mass is that of one parabolic band with as many electrons and the same conductivity or Seebeck coefficient.", "The values without an axis are for grains of all orientations side by side. In so low a symmetry the axes are the conductivity's principal ones, which are found anew at each doping and temperature.", "While one sign of carrier conducts, the coefficient depends on how the relaxation time changes with energy, and not on its length. The second set of values has scattering in proportion to the density of states, which in doped crystals missed measurements by more, nearly always falling short, and sometimes had the wrong sign.", "Doping only moves the Fermi level in the static crystal's bands, which is crude at 10²¹ per cm³. Phonon drag and polarons are left out, and whether the crystal can be so doped or so heated isn't calculated.", "The remaining notes are on the crystal's structure and ground state.", "The gap in r²SCAN+rVV10 is typically 20 to 30% too narrow, by our tests."], "structure": {"cell": {"a": 14.36, "b": 4.114, "c": 11.344, "beta": 122.79}, "sites": [["As", "4c", 0.1321, 0, 0.4415], ["As", "4c", 0.1837, 0.9013, 0.0598], ["S", "4c", 0.031, 0.2404, 0.9368], ["S", "4c", 0.0848, 0.3411, 0.5635], ["S", "4c", 0.1711, 0.7656, 0.8589], ["S", "4c", 0.207, 0.3655, 0.3583]], "relaxed_in": "r²SCAN+rVV10", "starting_structure": "a calculated one from the Open Quantum Materials Database"}, "values": {"net_doping_per_cm3": [1e+18, 1e+19, 1e+20, 1e+21], "seebeck_coefficient_microvolt_per_K": {"300 K": [-513, -319, -154, -75], "600 K": [-652, -455, -269, -124], "900 K": [-724, -526, -332, -157]}, "seebeck_coefficient_with_scattering_by_density_of_states_microvolt_per_K": {"300 K": [-439, -246, -81, -17], "600 K": [-547, -350, -165, -54], "900 K": [-622, -425, -233, -90]}, "seebeck_coefficient_by_axis_microvolt_per_K": {"best conducting": {"300 K": [-512, -317, -149, -74], "600 K": [-641, -444, -261, -123], "900 K": [-721, -523, -330, -154]}, "second": {"300 K": [-498, -303, -140, -66], "600 K": [-649, -452, -279, -140], "900 K": [-737, -539, -347, -179]}, "third": {"300 K": [-537, -343, -177, -85], "600 K": [-670, -473, -271, -107], "900 K": [-714, -516, -319, -135]}}, "conductivity_over_relaxation_time_1e18_per_ohm_m_s": {"300 K": [0.025, 0.25, 2.3, 18], "600 K": [0.021, 0.21, 2.0, 17], "900 K": [0.018, 0.18, 1.7, 15]}, "conductivity_over_relaxation_time_by_axis_1e18_per_ohm_m_s": {"best conducting": {"300 K": [0.031, 0.31, 2.9, 23], "600 K": [0.024, 0.24, 2.3, 20], "900 K": [0.02, 0.2, 2.0, 18]}, "second": {"300 K": [0.025, 0.25, 2.1, 16], "600 K": [0.019, 0.19, 1.8, 15], "900 K": [0.016, 0.16, 1.6, 15]}, "third": {"300 K": [0.018, 0.18, 1.9, 16], "600 K": [0.019, 0.19, 1.8, 15], "900 K": [0.016, 0.16, 1.6, 13]}}, "undoped_seebeck_coefficient_microvolt_per_K": {"900 K": 358}, "undoped_seebeck_coefficient_with_scattering_by_density_of_states_microvolt_per_K": {"900 K": 273}, "undoped_seebeck_coefficient_by_axis_microvolt_per_K": {"best conducting": {"900 K": 550}, "second": {"900 K": 566}, "third": {"900 K": -963}}, "undoped_conductivity_over_relaxation_time_1e18_per_ohm_m_s": {"900 K": 9.2e-05}, "undoped_conductivity_over_relaxation_time_by_axis_1e18_per_ohm_m_s": {"best conducting": {"900 K": 0.00013}, "second": {"900 K": 0.00011}, "third": {"900 K": 3.6e-05}}, "undoped_carriers_of_each_sign_per_cm3": {"900 K": 1900000000000000.0}, "fermi_level_above_the_conduction_band_bottom_eV": {"300 K": [-0.09, -0.02, 0.06, 0.2], "600 K": [-0.25, -0.12, 0.0, 0.18], "900 K": [-0.44, -0.26, -0.07, 0.15]}, "conductivity_mass_in_electron_masses": {"300 K": [1.1, 1.1, 1.2, 1.5], "600 K": [1.4, 1.4, 1.4, 1.7], "900 K": [1.6, 1.6, 1.6, 1.9]}, "seebeck_mass_in_electron_masses": {"300 K": [1.2, 1.2, 1.4, 2.6], "600 K": [1.7, 1.7, 1.8, 2.3], "900 K": [2.0, 2.0, 2.0, 2.2]}, "highest_power_factor_over_relaxation_time_1e10_W_per_m_K2_s": {"300 K": 10, "600 K": 26, "900 K": 37}, "doping_at_that_power_factor_per_cm3": {"300 K": 9e+20, "600 K": 9e+20, "900 K": 1e+21}, "seebeck_coefficient_at_that_power_factor_microvolt_per_K": {"300 K": -79, "600 K": -132, "900 K": -160}, "with_a_coefficient_of_at_least_100_microvolt_per_K": {"highest_power_factor_over_relaxation_time_1e10_W_per_m_K2_s": {"300 K": 8.7}, "doping_at_that_power_factor_per_cm3": {"300 K": 4e+20}, "seebeck_coefficient_at_that_power_factor_microvolt_per_K": {"300 K": -101}}, "gap_of_these_bands_eV": 1.86}, "ground_state": {"method": "r²SCAN+rVV10", "program": "dft", "energy_above_hull_meV_per_atom": 16, "magnetic_order": "none"}, "notes_on_the_results": {"notes": ["The bands have a gap of 1.86 eV, against a gap of 1.89 eV without spin–orbit coupling.", "Within 0.3 eV of their bottom, the conduction bands have minima at the zone-boundary point k = (1, 0, −0.5) (one valley), at the zone-boundary point k = (1, 0, −0.5) (one valley, 0.13 eV higher) and at the zone-boundary point k = (0, 0, 0.5) (one valley, 0.19 eV higher). Here k is in the reciprocal axes of the conventional cell. Valleys with a barrier of under 15 meV between them count as one. Where two bands cross, the interpolation can make the crossing look like a valley.", "The sums count the calculated bands' states within 1.2 eV of the band edges, with BoltzTraP2's limit on the Fermi function's argument (fd._FD_XMAX) set to 60. For the second set, our script finds the mean squared velocity at each energy in bins of 0.005 meV, on up to eight randomly shifted k-meshes.", "BoltzTraP2 interpolated the bands from 808 k-points that symmetry leaves distinct, and misses further points near the edges by about 1 meV. The crystal's lattice planes lie up to 9.5 Å apart, so each k-point near a band edge was put on a line of 12 across the zone, at right angles to those planes. As a check, the sums were repeated with lines of half as many, and with a Fourier series that is smoother from one line to the next, each time with other random shifts. That changes the given tables of Seebeck coefficients and conductivities by 1% or less, with a coefficient's size taken as at least 86 μV/K and at most 500.", "The undoped values hang on the gap, and the coefficient above all on the assumption that electrons and holes have the same relaxation time. At 900 K they hold only for a perfect crystal, since a real one's defects can outnumber so few carriers. At 300 and 600 K so few carriers cross the gap that they aren't given.", "The highest power factor is sought among the dopings of 10¹⁷ to 10²¹ per cm³ that give the coefficient the carriers' own sign, and leave the Fermi level within 0.5 eV of the gap. At 300 K its coefficient is under 100 μV/K in size, so the carriers' own conduction of heat would leave a poor thermoelectric."]}, "run_times": {"this_property": ["r²SCAN single point, 2 runs (12 atoms): 11 s (36 k-points) and 19 s (144 k-points) on 4 vCPUs (AMD EPYC).", "r²SCAN single point with band energies (12 atoms, 36 k-points, bands at 88 k-points): 11 s on 16 vCPUs (AMD EPYC).", "r²SCAN single point with band energies (12 atoms, 36 k-points, bands at 39 k-points): 18 s on 4 vCPUs (AMD EPYC).", "r²SCAN+SOC single point with band energies, 3 runs (12 atoms, 36 k-points): from 25 s (bands at 43 k-points) to 1.7 min (bands at 217 k-points) on 16 vCPUs (AMD EPYC), summing to 3.0 min.", "r²SCAN+SOC single point with band energies, 2 runs (12 atoms, 36 k-points): 2.1 min (bands at 234 k-points) and 3.2 min (bands at 235 k-points) on 16 vCPUs (Intel Xeon).", "BoltzTraP2, band interpolation and Boltzmann transport, 3 runs (12 atoms, 26 bands): from 23 s (529 irreducible k-points) to 34 s (808 irreducible k-points) on 4 vCPUs, summing to 82 s.", "BoltzTraP2, band interpolation and search for valleys (12 atoms, 26 bands, 345 irreducible k-points): 5 s on 4 vCPUs (AMD EPYC).", "Together these used 2.4 vCPU-hours."]}}